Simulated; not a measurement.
{"formula": "BaNi(SeO4)2", "space_group": "R-3", "property": "magnetic ground state among collinear orders", "method": {"name": "r²SCAN+U (U = 2.4 eV on Ni)", "program": "dft", "known_error": "On oxides and halides with a U in our tests, it told rightly whether a magnet has a net moment or is an antiferromagnet in 158 of 184, missed measured ordered moments by 0.3 μB on average, and gave an order to 10 of 11 that really have none. Its competing phases and elements may have used one too. Put on one zero, their energies agreed within 0.13 meV per atom in nine of ten, but about one magnetic run in fifty ended in another state."}, "notes": ["The moments are spins alone, and a site's is that within a sphere whose radius is about 0.4 of its atom's shortest bond.", "In our tests on oxides of divalent Mn or Ni, the gap in r²SCAN with a U was mostly too narrow, by up to 1.8 eV."], "caution": "Some of these results are doubtful; see the notes after them.", "structure": {"cell": {"a": 5.002, "c": 22.605}, "sites": [["Ba", "3a", 0, 0, 0], ["Ni", "3b", 0, 0, 0.5], ["Se", "6c", 0, 0, 0.2403], ["O", "6c", 0, 0, 0.3135], ["O", "18f", 0.0096, 0.3551, 0.8875]], "relaxed_in": "r²SCAN+U (U = 2.4 eV on Ni)", "starting_structure": "a calculated one from the Alexandria database"}, "values": {"magnetic_order": "ferromagnetic", "kind_of_order_is_decided_in_this_method": false, "net_moment_μB_per_formula_unit": 2.0, "magnetisation_T": 0.14, "site_moments_μB": {"Ni": 1.73}, "list_of_orders": [{"order": "parallel spins", "energy_meV_per_magnetic_atom": 0}, {"order": "spins opposed in none of the Ni–Ni pairs at 5.00 Å and all at 8.07 Å", "energy_meV_per_magnetic_atom": 0.0}, {"order": "spins opposed in 2/3 of the Ni–Ni pairs at 5.00 Å and 1/3 at 8.07 Å", "energy_meV_per_magnetic_atom": 1.0}, {"order": "spins opposed in 2/3 of the Ni–Ni pairs at 5.00 Å and 2/3 at 8.07 Å", "energy_meV_per_magnetic_atom": 1.0}]}, "ground_state": {"method": "r²SCAN+U", "program": "dft", "energy_above_hull_meV_per_atom": 21}, "notes_on_the_results": {"notes": ["By their coarse meshes of k-points, the list's energies can be several meV off.", "The magnetic order is undecided, since the lowest states are too close to rank with confidence. One of them has opposed spins and no net moment, and the values are for another.", "This is the lowest state found from five collinear starts. The list's distances and energies, per Ni, are from rougher runs with fewer k-points, on the structure relaxed from parallel spins. With the full k-points, and relaxed only where that promised a gain, the best other state lies within 0.1 meV per Ni of it. The gap depends on the order: in r²SCAN+U and on the same k-points, another state, with opposed spins and no net moment, has a gap that is 0.06 eV wider. The list leaves out the state without moments, which lies at +2871."]}}